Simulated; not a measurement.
{"formula": "SrMg2N2", "space_group": "P-3m1", "property": "point defect", "of": {"defect": "interstitial Sr"}, "method": {"name": "HSE06 supercell at one k-point, with the atoms held where r²SCAN left them after a search in PBEsol, and corrected for its size", "program": "VASP 6.6.1, with our DFT code for the band gap and the permittivities, and pydefect 0.10.1 for the correction", "known_error": "This sort of defect wasn't checked systematically, but donors' levels deeper than 0.1 eV were 0.3 eV from measured ones on average, and anion vacancies' 0.5 eV."}, "notes": ["Charges from +2 to 0 were calculated, in a supercell of 60 atoms whose images lie 9.6 Å apart. There, at one mean-value k-point, away from Γ, VASP relaxed seven defect structures with PBEsol, and then, with r²SCAN, the best at each charge that the defect held. A relaxation stops, often at its first step in the second functional, once it is predicted to gain under 4 meV more in the first or 8 meV in the second, and that gain is counted. One that runs out of steps may have up to 50 meV left. The size correction (after Kumagai and Oba) uses a static permittivity of 14.4 to 19.1 by axis.", "Only its likeliest places were calculated, so a lower one may have been missed. Only the nearest neighbours are listed, so longer bonds may be left out.", "The remaining notes are on the crystal's structure and ground state.", "The gap in r²SCAN is typically 20 to 30% too narrow, by our tests."], "caution": "Some of these results are doubtful; see the notes after them.", "values": {"host_band_gap_eV": 2.91, "stable_charges": [2, 1, 0], "further_charges_may_be_stable": true, "transition_levels": [{"charges": "+2/+1", "above_valence_band_eV": 2.86, "below_conduction_band_eV": 0.05, "kind": "shallow donor"}, {"charges": "+1/0", "above_valence_band_eV": 2.9, "below_conduction_band_eV": 0.01, "kind": "shallow donor"}]}, "structure": {"cell": {"a": 3.612, "c": 6.346}, "sites": [["Sr", "1a", 0, 0, 0], ["Mg", "2d", "1/3", "2/3", 0.3694], ["N", "2d", "1/3", "2/3", 0.7195]], "relaxed_in": "r²SCAN", "starting_structure": "a calculated one from the Materials Project"}, "ground_state": {"method": "r²SCAN", "program": "our DFT code", "energy_above_hull_meV_per_atom": 0, "magnetic_order": "none"}, "notes_on_the_results": {"notes": ["VASP then ran HSE06 on two of the defect's structures and on the perfect cell, with the atoms held. Those are the states that were stable in r²SCAN or might become so, and the hybrid hasn't tested any other charge. The valence-band top is the perfect cell's highest level, moved by r²SCAN's step from its k-point to the true top, and the gap of 2.9 eV is HSE06's by our DFT code.", "As the Fermi level rises through the gap, the defect's charge goes from +2 to +1, then 0. (+2/+1) is shallow: no deeper state of its electron was found, and a hydrogen-like model with a calculated band mass of 0.24 free-electron masses binds it by roughly 0.052 eV. (+1/0) is shallow: no deeper state of its electron was found, and a hydrogen-like model with a calculated band mass of 0.24 free-electron masses binds it by roughly 0.013 eV. No negative state was found to be stable in the gap.", "Counting from the valence-band top, the study from r²SCAN's energies, in the same gap, has (+2/+1) shallow, about 0.052 eV from the conduction-band bottom by a hydrogen-like model; (+1/0) shallow, about 0.013 eV from the conduction-band bottom by a hydrogen-like model.", "At a charge of +2, it has 4 N at 2.34 to 2.70 Å and 4 Mg at 2.78 to 2.81 Å, and 2 Mg atoms have moved 1.5 Å away from it.", "No run was made at a negative charge, since the search stops where PBEsol shows no level of the defect's own for more electrons, so such a state isn't ruled out.", "A shallow level's depth isn't the hybrid's own, since the model takes its mass and permittivity from the study in r²SCAN. HSE06 often makes so wide a gap too narrow, by a few tenths of an eV or, in the widest, by over 2 eV, so levels may lie further from one edge or both than is given, and one just inside the true gap may be missed."]}, "run_times": {"this_property": ["Our DFT code, r²SCAN single point (5 atoms, 196 k-points): 7 s on 4 vCPUs (Intel Xeon).", "Our DFT code, HSE06 single point with band energies (5 atoms, 196 k-points, bands at 3 k-points): 18 s on 16 vCPUs (AMD EPYC).", "Our DFT code, r²SCAN single point with band energies (5 atoms, 288 k-points, bands at 4 k-points): 7 s on 4 vCPUs (Intel Xeon).", "Our DFT code, r²SCAN DFPT Γ-point phonons, permittivity and Born charges with their ground state (5 atoms, 243 k-points, further k-points of its own for the field's response): 26 s on 4 vCPUs (AMD EPYC).", "pydefect, finite-size charge corrections, 8 runs: 2 to 3 s each on 4 vCPUs (AMD EPYC), summing to 20 s.", "Its runs, timed or not, include those on the perfect crystal, and the semilocal search for the defect's structures."]}}